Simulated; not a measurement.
{"formula": "YSc2Ag2", "space_group": "P4/mbm", "property": "electric field gradients and quadrupole couplings", "method": {"name": "r²SCAN", "program": "dft", "known_error": "In our tests on 74 crystals, none a known magnet or with a U, 83 quadrupole couplings lay typically 10% from the measured ones, but small ones can be far off, and in four salts with nearly degenerate d orbitals Fe's Mössbauer splittings were mostly 1.6 to 3 times too large."}, "notes": ["The gradients are for atoms at rest. Vzz is the tensor's principal value of largest size. A coupling is the size of eQVzz/h, for the isotope's tabulated quadrupole moment Q (Stone, IAEA, INDC(NDS)-0833, 2021).", "The gradients are those of the magnetic state, whose order, uneven filling of the orbitals or slight distortion can give a site a gradient or an asymmetry that the structure's symmetry forbids. Where it makes a site's atoms differ, the largest is given. An NQR line leaves out the hyperfine field of that order, which would split it."], "caution": "Some of these results are doubtful; see the notes after them.", "structure": {"cell": {"a": 8.034, "c": 3.545}, "sites": [["Y", "2a", 0, 0, 0], ["Sc", "4h", 0.1619, 0.6619, 0.5], ["Ag", "4g", 0.371, 0.871, 0]], "relaxed_in": "r²SCAN", "starting_structure": "a calculated one from the Alexandria database"}, "values": {"sites": {"Y": {"Vzz_1e21_V_per_m2": 7.3, "asymmetry": 0.0}, "Sc": {"Vzz_1e21_V_per_m2": -1.9, "asymmetry": 0.7, "Vzz_axis": "along c", "isotope": "45Sc", "quadrupole_coupling_size_MHz": 10.1, "highest_NQR_line_MHz": 2.06}, "Ag": {"Vzz_1e21_V_per_m2": -7.56, "asymmetry": 0.9}}}, "ground_state": {"method": "r²SCAN", "program": "dft", "energy_above_hull_meV_per_atom": 93, "magnetic_order": "ferromagnetic", "kind_of_order_is_decided_in_this_method": false}, "notes_on_the_results": {"notes": ["At Y and Ag, a coarser mesh of k-points may change the gradient by up to a quarter, or by 0.04 × 10²¹ V/m² where it is small.", "Where the asymmetry is near 1, Vzz's sign and axis say little.", "The remaining notes are on the crystal's structure and ground state.", "The magnetic order is undecided, since a rougher run with opposed spins, which are slight within the atomic spheres, ended near or below parallel spins and wasn't followed up. DFT often gives a metal weak moments that the real one lacks, so this one's may not be real."]}, "run_times": {"this_property": ["r²SCAN single point with electric field gradients, 2 runs (10 atoms, spin-polarised): 66 s (792 k-points) and 79 s (1,600 k-points) on 16 vCPUs (Intel Xeon)."]}}